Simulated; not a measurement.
{"title": "Selective deposition: binding and first reactions of Mo(NMe₂)₄ [tetrakis(dimethylamido)molybdenum] on a disordered RuO₂ layer on Ru(0001), with 3.8 OH per nm² (a model of ruthenium's native oxide)", "notation": "A star marks what is bound to the surface. NMe₂ is dimethylamido.", "series": [{"series": "Selective deposition: Mo(NMe₂)₄ [tetrakis(dimethylamido)molybdenum] on each surface", "what_changes": "the surface"}, {"series": "Selective deposition: each precursor on a disordered RuO₂ layer on Ru(0001), with 3.8 OH per nm² (a model of ruthenium's native oxide)", "what_changes": "the precursor"}], "method": {"slab": "The slab has 3 atomic layers of the metal, of which the lowest is held at the bulk's places, under 16 formula units of RuO₂ that a learned potential cooled from 1400 K. r²SCAN+rVV10 chose the places of three split water molecules, and then relaxed shaken forms and the potential's annealed ones, until 60 further shakes gained under 0.02 eV. For this record DFT relaxed all but the 25 held atoms of the slab's 132 (Ru₉₁H₆O₃₅), in a periodic cell of 13.49 by 13.49 Å at 120° (1.57 nm²) that is 30 Å high.", "dft": "Plane-wave PAW DFT, with a cutoff of 540 eV (around which the plane waves fade out), the single k-point (0.25, 0.25), Gaussian smearing of 0.2 eV and a dipole correction. Each gas is one molecule in a box, at the same cutoff. Structures were converged on r²SCAN+rVV10's own forces, to 0.03 eV/Å unless a doubt says otherwise, by our optimiser, in which a learned potential only chooses the next point. Each energy is then a single point with a search for lower electronic states, magnetic ones included. The values in optB88-vdW, rev-vdW-DF2 and RPBE are such single points on r²SCAN+rVV10's structures, and not those methods' own minima or saddles. RPBE has no dispersion term, so can put a state that dispersion binds, as it does a large adsorbed molecule, far too high.", "search_for_poses": "Poses of the whole molecule were proposed by the learned potential PET-MAD-S 1.6.0, the learned potential PET-OMat-S 1.0.0 and another learned potential, from 320 starts and by brief heating. DFT relaxed 7 of the lowest. The bound state is the lowest that stayed whole, of those and of the reactions' own starts, and a lower one may exist.", "search_for_reactions": "The sorts of reaction were chosen by rule, from the molecule's groups and the face's sites. Each was searched with the potential PET-MAD (PET-MAD-S 1.6, learned from r²SCAN without spin), with D3(BJ) added, from many docked starts at a few sites of each kind and from the lowest poses, by climbing from half-made bonds and by driving them. DFT followed the likeliest paths of the likeliest sorts, going by their tops and by how firmly their products are held. A product is its own path's, and a lower one may lie at another site. A saddle has a negative curvature in DFT, and was followed down on both sides. No barrier was searched for between the gas, the bound state and a path's own start. A lower path, or another reaction altogether, may exist.", "warnings": "The optimiser's points go through the program's interface for dynamics, which can warn of a trajectory's energy whenever the search jumps to an unrelated structure. A real change of electronic state at a given structure shows against its single point, and is then listed as a doubt.", "states": "All of these are r²SCAN+rVV10's, unless a key names another method. An atom's number is its place in the cell, and a bonded neighbour is any atom within about 1.3 times the sum of the covalent radii, which at a saddle can be a mere contact. Energies count from the surface before the step, with any arriving gas far away. An imaginary wavenumber is from DFT's curvature along a direction that the optimiser's model gave, so its size is a lower limit. Atoms' moments are Hirshfeld's. Where a molecule has no bound empty level, its LUMO is a state of its box. A d band's centre is taken from 10 eV below the Fermi level to 5 eV above. The dipole is the whole cell's, and is positive where its positive end is on top. Lists of vibrations hold the other atoms still, and so can give a smaller imaginary one. Positions are those of the molecule and the atoms that hold it, with the vacuum along +z."}, "known_errors": ["This method's transition states missed our check against measurements: r²SCAN+rVV10 put 18 of 19, mostly of small molecules on silicon and metals, lower against the gas than experiments do, and was off by 0.38 eV on average (76% of their mean size, or 3.7 decades in a rate at 250 °C), and rev-vdW-DF2 by 0.30 eV (59%). A second check judged r²SCAN+rVV10's mean errors by pass marks that we fixed beforehand. Its measurements are mostly of small molecules, and its desorptions mostly of weakly bound ones, near 200 K. The 55 free-energy barriers to desorption from metals were 22% off, mostly too high, which passes, but is no better than guessing one value for all (rev-vdW-DF2 was 30% off, mostly too low, and misses). Without Au and Ag r²SCAN+rVV10's error is 32%, which would miss. The 31 on bare oxides and graphite were 18% off, which passes (rev-vdW-DF2 was 29% off, and misses). The 20 prefactors of desorption were 1.5 decades off, mostly too high, which only just passes, but is no better than guessing one value for all. The 16 free-energy barriers to a first reaction on metals were 26% off, mostly too low, which misses (rev-vdW-DF2 was 26% off, mostly too low, and misses). The 14 free-energy barriers to a layer's decomposition on metals were 51% off, mostly too high, which misses, and is no better than guessing one value for all (rev-vdW-DF2 was 50% off, and misses). The worst was four times too high, in a perfect layer that left its fragments no free site, and 3 more layers gave no value. The 10 chances that a precursor reacts at a collision were 4.2 decades off, too high in 8, which misses, and is no better than guessing one value for all (rev-vdW-DF2 was 4.0 decades off, too high in 8, and misses). About half of those references are our estimates from the dose that saturates a face, whereas the calculation is for its best site. The 12 chances that H₂ or CH₄ reacts at a collision with a metal were 1.6 decades off, too high in 12, which passes (rev-vdW-DF2 was 1.0 decades off, too high in 10, and passes). The 43 full layers' densities were 27% off, which misses. On metals the outcome was right for 42 of 43 molecules that react on heating, and 18 of 27 that leave whole, which misses. Another 5 of its slowest cases hadn't ended. No rate was checked for a precursor of Mo, Ru or Hf, on a native oxide, or for any precursor on a layer.", "In r²SCAN+rVV10, 39 bound states moved by 0.02 eV on average (1% of the binding), and by 0.2 eV at most. The tops of 34 fastest reactions moved by 0.11 eV (11% of the barrier): four were lower by 0.1 to 0.5 eV, and three were higher, the worst by 0.8 and 1.2 eV. Once a slower reaction's top fell by 0.5 eV, which made it the fastest. Both searches share their potentials and their rules for sites, so they can miss the same path.", "Outside the rates, energies are electronic ones, extrapolated to no smearing, with no zero-point, thermal or entropy terms and no spin–orbit coupling. They hold for this slab and coverage, and the slab's size wasn't varied for this case.", "The face is one ideal slab, without steps, defects or impurities other than any that its description names, and it carries one such molecule in each cell.", "These are calculated steps on ideal slabs, and no forecast of whether or where a film grows, even where the methods agree. A rule that we built on such steps called 22 of 50 published cases of selective deposition rightly (44%), where always saying “no selectivity” gets 25."], "doubts": ["Some of these results are doubtful; see the notes after them."], "binding": {"value": {"quantity": "adsorption energy, which is negative where it binds. With its sign turned it's the barrier to desorption, if none lies in the way of adsorption", "eV": {"r²SCAN+rVV10": -3.82, "optB88-vdW": -3.5, "rev-vdW-DF2": -3.18, "RPBE": 0.1}, "agreement": "The slab's 3 methods with dispersion agree on the sign, and span 0.64 eV, or 17% of r²SCAN+rVV10's value. RPBE, without dispersion, has the opposite sign to r²SCAN+rVV10."}, "relaxed_poses_above_the_lowest_in_r²SCAN+rVV10_eV": "0.00 (it reacted), 0.06, 0.16, 0.26, 0.47, 1.26, 1.26. These are the relaxations' own energies, before any search for a lower magnetic state.", "held_by": "2 bonds between its Mo and the face's O and 1 bond between its N and the face's Ru", "shortest_distances_Å": {"its Mo to the face's O": 2.01, "its N to the face's Ru": 2.09}, "its_most_stretched_bond": "Mo–N, by 15%", "states": {"the surface alone": {"bonded_neighbours_Å": {"O111": "Ru118 1.87, Ru91 1.87", "Ru118": "O110 1.81, O111 1.87, O77 1.90, O113 1.98, O130 2.06"}, "bader_charges_e": {"O111": -0.8, "Ru118": 1.8}, "moments_muB": {"cell": -3.83, "O111": 0.0, "Ru118": -0.09}, "work_function_eV": 5.54, "d_band_centres_from_the_fermi_level_eV": {"Ru118": -1.68}, "cell's_moment_by_method_muB": {"r²SCAN+rVV10": 3.8, "rev-vdW-DF2": 0.0, "optB88-vdW": 0.0, "RPBE": 0.4}, "dipole_e_Å": -0.24}, "the free molecule": {"bonded_neighbours_Å": {"Mo133": "N135 1.94, N162 1.94, N153 1.94, N144 1.94"}, "bader_charges_e": {"Mo133": 1.87}, "homo_lumo_gap_eV": {"r²SCAN+rVV10": 1.8}}, "the bound molecule": {"bonded_neighbours_Å": {"O111": "Mo133 2.01, Ru118 2.02, Ru91 2.04", "Ru118": "O110 1.85, O113 1.98, O111 2.02, O130 2.09, O77 2.11, N135 2.09", "Mo133": "N162 1.95, N153 1.96, N144 1.99, N135 2.24, O111 2.01, O130 2.20"}, "bader_charges_e": {"O111": -1.01, "Ru118": 1.6, "Mo133": 2.3, "sum over the atoms from the gas": 1.19}, "moments_muB": {"cell": -5.38, "O111": -0.09, "Ru118": -0.36, "Mo133": 0.05}, "work_function_eV": 3.89, "dipole_e_Å": 1.2}}, "vibrations": {"method": "r²SCAN+rVV10, harmonic, with imaginary wavenumbers written as negative", "moving_atoms": "C8H25MoN4O2", "zero_point_energy_less_the_reactants_eV": 0.16, "wavenumbers_per_cm": [3690, 3183, 3170, 3164, 3146, 3144, 3132, 3132, 3126, 3041, 3040, 3036, 3030, 3025, 3019, 3007, 3002, 2986, 2982, 2979, 2976, 2971, 2965, 2957, 2681, 1503, 1498, 1496, 1492, 1488, 1483, 1480, 1477, 1469, 1466, 1463, 1461, 1455, 1452, 1447, 1443, 1440, 1438, 1426, 1418, 1415, 1413, 1405, 1365, 1260, 1258, 1250, 1238, 1172, 1156, 1155, 1146, 1141, 1138, 1134, 1130, 1094, 1084, 1077, 1071, 1048, 1045, 1043, 1038, 968, 954, 953, 931, 802, 751, 567, 554, 549, 534, 515, 476, 475, 416, 409, 390, 378, 369, 351, 345, 340, 329, 320, 314, 307, 289, 279, 269, 262, 257, 250, 245, 229, 213, 200, 193, 183, 175, 174, 168, 152, 148, 138, 118, 113, 98, 92, 78, 61, 48, 42]}, "positions_Å": "O77 12.00 1.16 12.26; Ru91 9.15 2.84 13.60; O110 13.74 3.07 13.88; O111 10.29 1.52 14.65; O113 10.93 3.70 13.49; Ru118 12.10 2.22 14.08; O130 13.22 0.56 14.67; Mo133 11.51 0.73 16.04; C134 11.05 3.98 16.34; N135 12.01 2.91 16.05; C136 13.30 3.34 16.58; H137 11.36 4.93 15.89; H138 10.98 4.10 17.42; H139 10.06 3.75 15.96; H140 14.09 2.63 16.35; H141 13.23 3.45 17.67; H142 13.57 4.31 16.16; C143 12.54 1.05 18.89; N144 12.78 0.52 17.56; C145 14.16 0.06 17.48; H146 12.61 0.25 19.64; H147 11.55 1.51 18.96; H148 13.29 1.81 19.15; H149 14.33 -0.70 18.25; H150 14.39 -0.38 16.52; H151 14.86 0.88 17.67; C152 9.99 -1.66 15.12; N153 11.27 -1.14 15.51; C154 12.32 -2.13 15.41; H155 9.79 -2.64 15.56; H156 9.18 -0.97 15.34; H157 10.02 -1.82 14.01; H158 13.30 -1.68 15.48; H159 12.24 -2.67 14.47; H160 12.21 -2.88 16.20; C161 9.83 -0.38 18.18; N162 9.95 0.70 17.22; C163 8.72 1.45 17.14; H164 9.04 -1.07 17.86; H165 9.55 0.01 19.17; H166 10.76 -0.93 18.28; H167 7.89 0.80 16.83; H168 8.78 2.26 16.42; H169 8.46 1.86 18.12"}, "notes_on_the_binding": ["In optB88-vdW the atoms' moments differ much from r²SCAN+rVV10's in the surface alone and the bound molecule.", "In rev-vdW-DF2 the atoms' moments differ much from r²SCAN+rVV10's in the surface alone and the bound molecule.", "In RPBE the atoms' moments differ much from r²SCAN+rVV10's in the surface alone and the bound molecule."], "reactions": [{"sort": "exchange of its NMe₂ with the face's O–H", "equation": "O–H* + Mo(NMe₂)₄ → O–Mo(NMe₂)₃* + HNMe₂", "reacting_bonds": {"where_the_path's_search_began": "at an O atom bonded to two Ru, with the proton of a neighbour, an OH bonded to two Ru", "bonds_to_form": ["H126–N144", "Mo133–O116"], "bonds_to_break": ["O123–H126"], "bonds_free_to_break_or_stay": ["Mo133–N144"]}, "outcome": "One saddle was found on the path. The product has a lower form, which a learned potential found and DFT relaxed, and the way to it wasn't calculated.", "doubts": ["Some of these results are doubtful; see the notes after them."], "values": [{"quantity": "barrier, from the bound molecule to the highest saddle", "eV": {"r²SCAN+rVV10": 0.15, "optB88-vdW": -0.13, "rev-vdW-DF2": -0.1, "RPBE": -0.62}, "agreement": "The slab's 3 methods with dispersion disagree on the sign, and span 0.28 eV, or 187% of r²SCAN+rVV10's value. RPBE, without dispersion, has the opposite sign to r²SCAN+rVV10."}, {"quantity": "energy of the highest saddle, from the reactants apart", "eV": {"r²SCAN+rVV10": -3.67, "optB88-vdW": -3.63, "rev-vdW-DF2": -3.28, "RPBE": -0.52}, "agreement": "The slab's 3 methods with dispersion agree on the sign, and span 0.39 eV, or 11% of r²SCAN+rVV10's value. RPBE, without dispersion, has the same sign as r²SCAN+rVV10."}, {"quantity": "reaction energy with all the products on the surface, from the reactants apart", "eV": {"r²SCAN+rVV10": -3.94, "optB88-vdW": -3.95, "rev-vdW-DF2": -3.57, "RPBE": -0.9}, "agreement": "The slab's 3 methods with dispersion agree on the sign, and span 0.38 eV, or 10% of r²SCAN+rVV10's value. RPBE, without dispersion, has the same sign as r²SCAN+rVV10."}, {"quantity": "reaction energy with the by-product in the gas, from the reactants apart", "eV": {"r²SCAN+rVV10": -3.67, "optB88-vdW": -3.44, "rev-vdW-DF2": -3.14, "RPBE": -1.59}, "agreement": "The slab's 3 methods with dispersion agree on the sign, and span 0.53 eV, or 14% of r²SCAN+rVV10's value. RPBE, without dispersion, has the same sign as r²SCAN+rVV10."}, {"quantity": "the same, with the product in its settled form", "eV": {"r²SCAN+rVV10": -3.81, "optB88-vdW": -3.7, "rev-vdW-DF2": -3.43, "RPBE": -1.7}, "agreement": "The slab's 3 methods with dispersion agree on the sign, and span 0.38 eV, or 10% of r²SCAN+rVV10's value. RPBE, without dispersion, has the same sign as r²SCAN+rVV10."}, {"quantity": "desorption energy of the by-product, which includes the surface's relaxation afterwards, with no barrier searched for", "eV": {"r²SCAN+rVV10": 0.28, "optB88-vdW": 0.51, "rev-vdW-DF2": 0.43, "RPBE": -0.69}, "agreement": "The slab's 3 methods with dispersion agree on the sign, and span 0.23 eV, or 82% of r²SCAN+rVV10's value. RPBE, without dispersion, has the opposite sign to r²SCAN+rVV10."}], "notes": ["In the potential, 2 of the 38 paths that were found reached the product with no saddle.", "optB88-vdW's values are less sure, since the program warned of the surface after the step (changed order).", "In optB88-vdW the atoms' moments differ much from r²SCAN+rVV10's in the surface before the step, the path's start, the saddle, the path's end, the surface after the step and the settled product.", "In rev-vdW-DF2 the atoms' moments differ much from r²SCAN+rVV10's in the surface before the step, the path's start, the saddle, the path's end, the surface after the step and the settled product.", "In RPBE the atoms' moments differ much from r²SCAN+rVV10's in the surface before the step, the path's start, the saddle, the path's end, the surface after the step and the settled product."], "states": [{"state": "the path's start", "is": "a minimum", "energy_eV": -3.69, "lengths_Å": {"H126–N144": 1.76, "Mo133–O116": 1.97, "O123–H126": 0.99, "Mo133–N144": 2.11}, "bonded_neighbours_Å": {"O116": "Mo133 1.97, Ru100 2.03, Ru103 2.05", "O123": "H126 0.99, Ru106 2.01, Ru100 2.01", "H126": "O123 0.99", "Mo133": "N135 1.96, N162 1.97, N153 2.00, N144 2.11, O116 1.97, O124 2.13", "N144": "C145 1.45, C143 1.46, Mo133 2.11"}, "bader_charges_e": {"O116": -1.01, "O123": -1.1, "H126": 0.6, "Mo133": 2.44, "N144": -1.13, "sum over the atoms from the gas": 1.27}, "moments_muB": {"cell": -1.27, "O116": 0.0, "O123": 0.0, "H126": 0.0, "Mo133": 0.0, "N144": 0.0}, "work_function_eV": 3.6, "dipole_e_Å": 1.45, "other_bonds_since_the_reactants": "O124–Mo133 formed"}, {"state": "the saddle", "is": "a saddle", "energy_eV": -3.67, "lengths_Å": {"H126–N144": 1.4, "Mo133–O116": 1.96, "O123–H126": 1.1, "Mo133–N144": 2.18}, "angles_deg": {"O123–H126–N144": 161, "Mo133–N144–H126": 98, "N144–Mo133–O116": 84}, "imaginary_wavenumber_per_cm": 376, "bonded_neighbours_Å": {"O116": "Mo133 1.96, Ru100 2.02, Ru103 2.06", "O123": "H126 1.10, Ru106 1.97, Ru100 1.99", "H126": "O123 1.10", "Mo133": "N135 1.96, N162 1.96, N153 1.99, N144 2.18, O116 1.96, O124 2.12", "N144": "C145 1.46, C143 1.46, Mo133 2.18"}, "bader_charges_e": {"O116": -1.02, "O123": -1.06, "H126": 0.58, "Mo133": 2.42, "N144": -1.15}, "moments_muB": {"cell": -1.63, "O116": 0.0, "O123": 0.0, "H126": 0.0, "Mo133": 0.0, "N144": 0.0}, "work_function_eV": 3.48, "dipole_e_Å": 1.55, "other_bonds_since_the_reactants": "O124–Mo133 formed"}, {"state": "the path's end", "is": "a minimum", "energy_eV": -3.94, "lengths_Å": {"H126–N144": 1.03, "Mo133–O116": 1.94, "O123–H126": 1.85, "Mo133–N144": 2.4}, "bonded_neighbours_Å": {"O116": "Mo133 1.94, Ru100 2.04, Ru103 2.08", "O123": "Ru106 1.90, Ru100 1.92", "H126": "N144 1.03", "Mo133": "O116 1.94, O124 2.09, N153 1.94, N162 1.97, N135 1.97, N144 2.40", "N144": "H126 1.03, C145 1.47, C143 1.47, Mo133 2.40"}, "bader_charges_e": {"O116": -1.03, "O123": -0.91, "H126": 0.44, "Mo133": 2.39, "N144": -1.1}, "moments_muB": {"cell": -2.29, "O116": 0.0, "O123": -0.02, "H126": 0.0, "Mo133": -0.3, "N144": 0.0}, "work_function_eV": 3.37, "dipole_e_Å": 1.65, "other_bonds_since_the_reactants": "O124–Mo133 formed"}, {"state": "the surface after the step", "is": "a minimum", "lengths_Å": {"Mo133–O116": 2.12}, "bonded_neighbours_Å": {"O116": "Ru103 2.01, Ru100 2.03, Mo133 2.12", "O123": "Ru106 1.84, Ru100 1.94", "Mo133": "N135 1.94, N153 1.95, N162 1.95, O124 2.11, O116 2.12, O108 2.18"}, "bader_charges_e": {"O116": -1.0, "O123": -0.84, "Mo133": 2.34}, "moments_muB": {"cell": -0.05, "O116": 0.0, "O123": 0.24, "Mo133": -0.81}, "work_function_eV": 4.25, "cell's_moment_by_method_muB": {"r²SCAN+rVV10": 0.0, "rev-vdW-DF2": 0.8, "optB88-vdW": 0.9, "RPBE": 0.4}, "dipole_e_Å": 0.88, "other_bonds_since_the_reactants": "O108–Mo133 and O124–Mo133 formed"}, {"state": "the leaving gas", "is": "a molecule of C₂H₇N", "lengths_Å": {"H126–N144": 1.01}, "bonded_neighbours_Å": {"H126": "N144 1.01", "N144": "H126 1.01, C143 1.45, C145 1.45"}, "bader_charges_e": {"H126": 0.34, "N144": -1.03}, "homo_lumo_gap_eV": {"r²SCAN+rVV10": 5.15}}, {"state": "the settled product", "bonded_neighbours_Å": {"O116": "Ru103 2.01, Ru100 2.06, Mo133 2.03", "O123": "Ru106 1.85, Ru100 1.93", "Mo133": "N153 1.95, N162 1.96, N135 1.97, O116 2.03, O108 2.03, O124 2.11"}, "bader_charges_e": {"O116": -0.98, "O123": -0.83, "Mo133": 2.42}, "moments_muB": {"cell": -0.05, "O116": 0.01, "O123": 0.21, "Mo133": -0.01}, "work_function_eV": 4.1, "dipole_e_Å": 1.01}], "vibrations_at_its_top": {"method": "r²SCAN+rVV10, harmonic, with imaginary wavenumbers written as negative", "moving_atoms": "C8H26MoN4O2", "zero_point_energy_less_the_reactants_eV": 0.06, "wavenumbers_per_cm": [3578, 3156, 3155, 3152, 3141, 3131, 3128, 3116, 3097, 3035, 3035, 3030, 3028, 3026, 3019, 3015, 3007, 2981, 2976, 2974, 2968, 2964, 2959, 2955, 2948, 1568, 1499, 1497, 1492, 1488, 1488, 1485, 1480, 1476, 1473, 1469, 1469, 1463, 1460, 1458, 1455, 1452, 1448, 1440, 1438, 1433, 1418, 1415, 1412, 1409, 1257, 1248, 1244, 1241, 1230, 1160, 1158, 1143, 1139, 1136, 1129, 1127, 1124, 1101, 1079, 1076, 1067, 1050, 1048, 1032, 1031, 974, 968, 953, 950, 945, 825, 605, 568, 562, 560, 550, 525, 507, 455, 434, 417, 405, 398, 379, 364, 347, 337, 331, 317, 308, 300, 275, 257, 246, 234, 229, 222, 215, 205, 201, 196, 185, 176, 172, 163, 153, 136, 134, 112, 104, 90, 82, 63, 51, 43, 36, -358]}, "positions_Å": {"the saddle": "Ru100 5.77 6.05 13.43; Ru103 8.29 5.85 13.25; Ru106 2.67 6.45 13.26; O116 7.17 6.92 14.60; O123 4.25 6.94 14.34; O124 5.92 4.93 15.18; H126 4.52 7.31 15.34; Mo133 6.85 6.35 16.45; C134 6.07 5.20 19.15; N135 5.69 5.49 17.78; C136 4.40 4.91 17.46; H137 5.85 4.16 19.40; H138 5.50 5.84 19.84; H139 7.13 5.38 19.32; H140 4.51 3.82 17.34; H141 4.01 5.30 16.53; H142 3.69 5.09 18.28; C143 5.59 9.14 15.76; N144 5.27 7.86 16.39; C145 4.44 8.15 17.55; H146 6.18 9.00 14.86; H147 6.15 9.79 16.44; H148 4.66 9.66 15.47; H149 3.58 8.77 17.26; H150 4.06 7.24 18.01; H151 5.00 8.71 18.31; C152 9.68 5.21 16.83; N153 8.25 5.01 16.89; C154 7.96 3.63 17.25; H155 10.13 4.47 16.16; H156 9.94 6.19 16.44; H157 10.14 5.07 17.82; H158 8.46 2.95 16.55; H159 6.90 3.43 17.23; H160 8.35 3.41 18.26; C161 8.80 8.71 16.14; N162 8.14 7.72 16.99; C163 8.72 7.75 18.32; H164 8.37 8.73 15.14; H165 9.87 8.48 16.06; H166 8.71 9.71 16.58; H167 8.36 6.92 18.93; H168 8.44 8.69 18.82; H169 9.81 7.71 18.28", "the surface after the step": "Ru100 5.79 6.06 13.49; Ru103 8.28 5.88 13.26; Ru106 2.84 6.61 13.29; O108 8.43 4.31 14.47; O116 7.24 6.83 14.68; O123 4.32 7.01 14.31; O124 5.81 4.84 15.09; Mo133 7.55 5.35 16.17; C134 6.94 6.34 18.90; N135 6.62 6.42 17.49; C136 5.63 7.44 17.21; H137 6.02 6.20 19.50; H138 7.42 7.26 19.25; H139 7.61 5.50 19.10; H140 4.72 7.25 17.80; H141 5.37 7.45 16.16; H142 6.01 8.43 17.50; C152 8.35 2.64 17.28; N153 7.35 3.68 17.14; C154 6.04 3.20 17.54; H155 8.10 1.76 16.67; H156 9.33 3.00 16.97; H157 8.42 2.33 18.33; H158 5.68 2.42 16.85; H159 5.31 4.01 17.55; H160 6.09 2.75 18.54; C161 9.54 7.45 16.87; N162 9.32 6.04 16.61; C163 10.58 5.33 16.48; H164 8.60 7.97 17.03; H165 10.06 7.91 16.02; H166 10.18 7.58 17.76; H167 10.45 4.37 15.99; H168 11.02 5.17 17.47; H169 11.29 5.91 15.88"}, "notes_on_the_results": {"doubts": ["Another proposed path, which might be lower, came to nothing in DFT. The path has a hump, at which no saddle was found."]}}, {"sort": "scission of one of its C–H bonds", "equation": "Mo(NMe₂)₄ → C₈H₂₃MoN₄* + H*, by C–H scission", "reacting_bonds": {"where_the_path's_search_began": "at a C bonded to three H and one N, over one Ru atom", "bonds_to_break": ["C152–H155"], "pairs_that_the_search_drew_together": ["H155–Ru76", "C152–Ru76"]}, "outcome": "One saddle was found on the path. The product has a lower form, which a learned potential found and DFT relaxed, and the way to it wasn't calculated. The reaction energy is that form's.", "doubts": ["Some of these results are doubtful; see the notes after them."], "values": [{"quantity": "barrier, from the bound molecule to the highest saddle", "eV": {"r²SCAN+rVV10": 0.73, "optB88-vdW": 0.9, "rev-vdW-DF2": 0.96, "RPBE": 0.49}, "agreement": "The slab's 3 methods with dispersion span 0.23 eV, or 32% of r²SCAN+rVV10's value."}, {"quantity": "energy of the highest saddle, from the reactants apart", "eV": {"r²SCAN+rVV10": -3.09, "optB88-vdW": -2.6, "rev-vdW-DF2": -2.22, "RPBE": 0.59}, "agreement": "The slab's 3 methods with dispersion agree on the sign, and span 0.87 eV, or 28% of r²SCAN+rVV10's value. RPBE, without dispersion, has the opposite sign to r²SCAN+rVV10."}, {"quantity": "reaction energy with all the products on the surface, from the reactants apart", "eV": {"r²SCAN+rVV10": -3.46, "optB88-vdW": -2.97, "rev-vdW-DF2": -2.58, "RPBE": 0.34}, "agreement": "The slab's 3 methods with dispersion agree on the sign, and span 0.88 eV, or 25% of r²SCAN+rVV10's value. RPBE, without dispersion, has the opposite sign to r²SCAN+rVV10."}], "notes": ["In optB88-vdW the atoms' moments differ much from r²SCAN+rVV10's in the surface before the step, the path's start, the saddle, the path's end and the settled product.", "In rev-vdW-DF2 the atoms' moments differ much from r²SCAN+rVV10's in the surface before the step, the path's start, the saddle, the path's end and the settled product.", "In RPBE the atoms' moments differ much from r²SCAN+rVV10's in the surface before the step, the path's start, the saddle, the path's end and the settled product."], "states": [{"state": "the saddle", "is": "a saddle", "energy_eV": -3.09, "lengths_Å": {"C152–H155": 1.62, "H155–Ru76": 1.71, "C152–Ru76": 3.11}, "imaginary_wavenumber_per_cm": 452, "bonded_neighbours_Å": {"Ru76": "H155 1.71, O122 1.91, O101 1.97, O104 2.02, O95 2.13, Ru65 2.69", "C152": "H157 1.09, H156 1.09, N153 1.31", "H155": "Ru76 1.71"}, "bader_charges_e": {"Ru76": 1.2, "C152": 0.63, "H155": -0.09, "sum over the atoms from the gas": 1.18}, "moments_muB": {"cell": -6.96, "Ru76": -0.7, "C152": 0.0, "H155": 0.0}, "work_function_eV": 3.81, "dipole_e_Å": 1.27, "other_bonds_since_the_reactants": "O111–Mo133, Ru118–N135 and O130–Mo133 formed"}, {"state": "the settled product", "bonded_neighbours_Å": {"Ru76": "H155 1.61, O122 1.92, O101 1.97, O104 2.01, O95 2.12, Ru65 2.66", "C152": "H157 1.09, H156 1.09, N153 1.28", "H155": "Ru76 1.61"}, "bader_charges_e": {"Ru76": 1.2, "C152": 0.72, "H155": -0.08}, "moments_muB": {"cell": -7.1, "Ru76": -0.6, "C152": 0.01, "H155": 0.0}, "work_function_eV": 3.73, "dipole_e_Å": 1.34}], "notes_on_the_results": {"doubts": ["The single point of the settled product has a force of 0.24 eV/Å, where the run that made its structure had 0.01."]}}], "other_sorts_that_were_searched": [{"sort": "scission of its Mo–NMe₂ bond", "equation": "Mo(NMe₂)₄ → Mo(NMe₂)₃* + NMe₂*", "outcome": "The potential ranked it behind those above, so DFT didn't follow it."}], "rates": {"about": "Rates are by transition-state theory, from each named method's energies on r²SCAN+rVV10's structures, with a value for each temperature. The spread is the range of the methods' logarithms. rev-vdW-DF2 and optB88-vdW are close kin, so their agreement shows little. Gases are ideal, with their translation, rigid rotation, symmetry number and spin. Calculated vibrations are r²SCAN+rVV10's harmonic ones, of the whole molecule and of the surface's light atoms that it engages. A small imaginary one counts as real, and any under 50 cm⁻¹ is raised to that. Estimated vibrations come from a rule of ours, which turns a gas's rigid motions into soft vibrations and is fitted to calculated ones, so their prefactors are only typical ones. On 919 calculated states, most of them outside that fit, it misses the free energy's thermal part by 12% on average (about 13-fold in a rate at 280 °C), and by far more with bulky ligands, so it's shifted to match a like calculated state where there is one. Every site is taken to cover 0.2 nm², to match the calculated one, to ignore its neighbours and to trap each molecule that strikes it while it's empty. Desorption follows from that by detailed balance. “At once” marks a constant over kT/h, about 10¹³ s⁻¹, where this theory fails and no spread is given. A reaction's rate is how fast an unreacted site is converted for good, if that were its only reaction. A product can fall back until its by-product leaves, or until a further step uses it up, which is assumed to take a second. Only the time that a site spends unreacted is counted, so a rate can exceed that step's. The rate includes the wait for a molecule, so it can't exceed the collisions, and methods that all reach that limit may still differ on the barrier. Tunnelling, other conformers and a weakly bound molecule's free gliding are left out, so the spread isn't the whole error. These are single steps on an ideal face, and not rates of growth.", "celsius": [150, 250, 350, 450], "gas_pressure_Pa": 10, "log10_collisions_with_a_site_per_second": [4.2, 4.1, 4.1, 4.1], "the_whole_molecule": {"vibrations": "calculated", "entropy_of_adsorption_J_per_mol_K_at_250_C_and_1_bar": -265, "desorption": {"log10_prefactor_per_second_at_250_C": 21.8, "arrhenius_activation_energy_eV_at_250_C": {"r²SCAN+rVV10": 3.65, "rev-vdW-DF2": 3.01, "optB88-vdW": 3.33}, "log10_rate_constant_per_second": {"r²SCAN+rVV10": [-21.8, -13.4, -7.8, -3.8], "rev-vdW-DF2": [-14.1, -7.2, -2.6, 0.7], "optB88-vdW": [-17.9, -10.3, -5.2, -1.5], "spread": [7.7, 6.2, 5.2, 4.5]}}, "log10_share_of_sites_taken_if_it_did_not_react": {"r²SCAN+rVV10": [0.0, 0.0, 0.0, 0.0], "rev-vdW-DF2": [0.0, 0.0, 0.0, 0.0], "optB88-vdW": [0.0, 0.0, 0.0, 0.0], "spread": [0.0, 0.0, 0.0, 0.0]}}, "reactions": [{"equation": "O–H* + Mo(NMe₂)₄ → O–Mo(NMe₂)₃* + HNMe₂", "vibrations": "calculated", "over_its_transition_state_from_the_bound_molecule": {"log10_prefactor_per_second_at_250_C": 13.1, "arrhenius_activation_energy_eV_at_250_C": {"r²SCAN+rVV10": 0.06}, "log10_rate_constant_per_second": {"r²SCAN+rVV10": [12.4, 12.5, 12.6, 12.7], "rev-vdW-DF2": ["at once", "at once", "at once", "at once"], "optB88-vdW": ["at once", "at once", "at once", "at once"]}}, "log10_reverse_rate_constant_per_second": {"r²SCAN+rVV10": [10.6, 10.9, 11.1, 11.3], "rev-vdW-DF2": [10.4, 10.8, 11.0, 11.2], "optB88-vdW": [9.9, 10.4, 10.7, 10.9], "spread": [0.7, 0.5, 0.4, 0.4]}, "desorption_of_its_by_product": "at once", "log10_chance_that_a_colliding_molecule_reacts_before_it_leaves": {"r²SCAN+rVV10": [0.0, 0.0, 0.0, 0.0], "rev-vdW-DF2": [0.0, 0.0, 0.0, 0.0], "optB88-vdW": [0.0, 0.0, 0.0, 0.0], "spread": [0.0, 0.0, 0.0, 0.0]}, "log10_rate_per_site_per_second_if_it_were_the_only_reaction": {"r²SCAN+rVV10": [4.2, 4.1, 4.1, 4.1], "rev-vdW-DF2": [4.2, 4.1, 4.1, 4.1], "optB88-vdW": [4.2, 4.1, 4.1, 4.1], "spread": [0.0, 0.0, 0.0, 0.0]}}, {"equation": "Mo(NMe₂)₄ → C₈H₂₃MoN₄* + H*, by C–H scission", "note": "By r²SCAN+rVV10 at 150 °C its product mostly falls back, so its rate rests on the assumed further step, and would be higher if that is quicker.", "vibrations": "calculated and estimated", "over_its_transition_state_from_the_bound_molecule": {"log10_prefactor_per_second_at_250_C": 13.1, "log10_rate_constant_per_second": {"r²SCAN+rVV10": [5.5, 7.0, 7.9, 8.7], "rev-vdW-DF2": [2.8, 4.8, 6.1, 7.1], "optB88-vdW": [3.5, 5.3, 6.6, 7.5], "spread": [2.7, 2.2, 1.8, 1.6]}}, "log10_rate_per_site_per_second_if_it_were_the_only_reaction": {"r²SCAN+rVV10": [-2.8, -2.2, -1.9, -1.6], "rev-vdW-DF2": [-5.6, -4.5, -3.8, -3.3], "optB88-vdW": [-4.7, -3.8, -3.2, -2.7], "spread": [2.8, 2.3, 1.9, 1.7]}}]}, "notes_on_the_results": {"doubts": ["This is one patch of 1.6 nm², whose sites differ from each other and from other patches', and it has many forms of much the same energy. Its thickness and oxygen content were set, and not calculated. In r²SCAN+rVV10 some of its Ru have weak moments, which weren't checked against a measurement.", "The face has rearranged under the bound molecule, in that 1 of its Ru–O bonds parted. The binding includes that, and no barrier to it was searched for.", "In r²SCAN+rVV10 the sizes of the face's moments grow by 3 μB in all under the bound molecule, and the binding includes that change."]}, "run_times": ["placing of the adsorbate's starts, by geometry alone: 9 s on 4 vCPUs (Intel Xeon).", "relaxations with a learned potential, and not DFT, 2 runs (169 atoms): 1 to 50 s each on one shared H100.", "anneals by molecular dynamics, and relaxations with a learned potential, and not DFT, 3 runs (159 to 169 atoms): 47 to 57 s each on one shared H100.", "search for poses with the learned potential PET-MAD-S 1.6.0 and D3 (169 atoms): 2,600 s on 16 vCPUs (AMD EPYC).", "search for poses with the learned potential PET-OMat-S 1.0.0 and D3 (169 atoms): 1,593 s on 16 vCPUs (AMD EPYC).", "a run of the DFT code that needed more memory, 75 runs (132 to 169 atoms): 1,011 to 4,920 s each on 16 vCPUs (AMD EPYC, Intel Xeon).", "r²SCAN+rVV10 relaxation, with the learned potential PET-MAD choosing the steps, 9 runs (132 to 169 atoms): 624 to 6,514 s each on 32 vCPUs (AMD EPYC, Intel Xeon).", "r²SCAN+rVV10 single point, with a search for lower electronic states, 16 runs (132 to 169 atoms): 966 to 5,061 s each on 16 vCPUs (AMD EPYC, Intel Xeon).", "r²SCAN+rVV10 relaxation of a molecule in the DFT code, with the learned potential PET-MAD choosing the steps (37 atoms): 172 s on 16 vCPUs (AMD EPYC).", "r²SCAN+rVV10 single point of a molecule in the DFT code, with a search for lower electronic states (37 atoms): 112 s on 16 vCPUs (AMD EPYC).", "r²SCAN+rVV10 relaxation, with the learned potential PET-MAD choosing the steps, 6 runs (169 atoms): 94 to 165 s each on one H100.", "search for the step's paths with the learned potential PET-MAD and D3(BJ), 3 runs (169 atoms): 5,391 to 6,644 s each on 32 vCPUs (AMD EPYC).", "r²SCAN+rVV10 search for saddles and their ends in the DFT code, with the learned potential PET-MAD choosing the steps, 6 runs (169 atoms): 11,056 to 36,680 s each on 32 vCPUs (AMD EPYC, Intel Xeon).", "r²SCAN+rVV10 relaxation of a molecule in the DFT code, with the learned potential PET-MAD choosing the steps (10 atoms): 21 s on 8 vCPUs (AMD EPYC).", "r²SCAN+rVV10 single point of a molecule in the DFT code, with a search for lower electronic states (10 atoms): 18 s on 8 vCPUs (AMD EPYC).", "rev-vdW-DF2 single point, with a search for lower electronic states, 4 runs (132 to 169 atoms): 701 to 2,538 s each on 16 vCPUs (AMD EPYC, Intel Xeon).", "optB88-vdW single point, with a search for lower electronic states, 4 runs (132 to 169 atoms): 831 to 969 s each on 16 vCPUs (AMD EPYC, Intel Xeon).", "RPBE single point, with a search for lower electronic states, 4 runs (132 to 169 atoms): 686 to 2,540 s each on 16 vCPUs (AMD EPYC).", "rev-vdW-DF2 single point of a molecule in the DFT code, with a search for lower electronic states (37 atoms): 73 s on 16 vCPUs (AMD EPYC).", "optB88-vdW single point of a molecule in the DFT code, with a search for lower electronic states (37 atoms): 75 s on 16 vCPUs (AMD EPYC).", "RPBE single point of a molecule in the DFT code, with a search for lower electronic states (37 atoms): 64 s on 16 vCPUs (AMD EPYC).", "rev-vdW-DF2 single point of a molecule in the DFT code, with a search for lower electronic states (10 atoms): 54 s on 8 vCPUs (Intel Xeon).", "optB88-vdW single point of a molecule in the DFT code, with a search for lower electronic states (10 atoms): 54 s on 8 vCPUs (Intel Xeon).", "RPBE single point of a molecule in the DFT code, with a search for lower electronic states (10 atoms): 33 s on 8 vCPUs (Intel Xeon).", "rev-vdW-DF2 single points on 4 structures in the DFT code, with a search for lower electronic states (169 atoms): 9,136 s on 16 vCPUs (Intel Xeon).", "optB88-vdW single points on 4 structures in the DFT code, with a search for lower electronic states (169 atoms): 5,002 s on 16 vCPUs (Intel Xeon).", "RPBE single points on 4 structures in the DFT code, with a search for lower electronic states (169 atoms): 8,767 s on 16 vCPUs (Intel Xeon).", "rev-vdW-DF2 single points on 3 structures in the DFT code, with a search for lower electronic states (169 atoms): 3,175 s on 16 vCPUs (Intel Xeon).", "optB88-vdW single points on 3 structures in the DFT code, with a search for lower electronic states (169 atoms): 2,108 s on 16 vCPUs (AMD EPYC).", "RPBE single points on 3 structures in the DFT code, with a search for lower electronic states (169 atoms): 2,513 s on 16 vCPUs (AMD EPYC).", "r²SCAN+rVV10 force constants by finite differences in the DFT code, 60 runs (132 to 169 atoms): 1,104 to 5,425 s each on 32 vCPUs (AMD EPYC, Intel Xeon).", "r²SCAN+rVV10 force constants by finite differences in the DFT code (37 atoms): 2,406 s on 16 vCPUs (AMD EPYC).", "r²SCAN+rVV10 force constants by finite differences in the DFT code (10 atoms): 299 s on 8 vCPUs (AMD EPYC)."]}